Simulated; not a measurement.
{"formula": "LaHgSi", "space_group": "Cmcm", "property": "relaxed structure and formation energy", "method": {"name": "r²SCAN", "program": "our DFT code", "known_error": "On alloys and other crystals with few anions or none in our tests, it missed measured formation enthalpies by 0.05 eV per atom and volumes by 1.5% on average. Its competing phases and elements may have used any of our builds. Put on one zero, their energies agreed within 0.13 meV per atom in nine of ten, but about one magnetic run in fifty ended in another state."}, "notes": ["A learned potential took the relaxation's first steps, and DFT finished it. No distortion of lower symmetry was looked for, except any that an order of spins or orbitals brings, so the crystal may be unstable against one.", "The values with spin–orbit coupling rest on a further run, with no atom moved. All the others leave it out. In our tests on six compounds, our DFT code and VASP differed by 0.01 eV per atom on average in the coupling's effect on the formation energy.", "The hull is built from a list of measured and predicted phases of these elements, in the same method. Most of those were relaxed by a learned potential and then loosely by DFT, which in a few left the potential's cell as it was.", "The states at the Fermi level are averaged over about 0.1 eV."], "values": {"formation_energy_eV_per_atom": -0.648, "energy_above_hull_meV_per_atom": 18, "cohesive_energy_eV_per_atom": 3.67, "band_gap_eV": 0.0, "states_at_fermi_level_per_eV_per_atom": 0.42, "unenhanced_sommerfeld_coefficient_mJ_per_K2_per_mol_of_atoms": 0.99, "density_g_per_cm3": 8.18, "volume_Å3_per_atom": 24.87, "magnetic_order": "none", "formation_energy_with_spin_orbit_eV_per_atom": -0.668, "band_gap_with_spin_orbit_eV": 0.0, "states_at_fermi_level_with_spin_orbit_per_eV_per_atom": 0.42, "dimensions_of_bonding": 3, "is_polar": false, "nearest_neighbours_Å": {"Si–Si": 2.39, "Hg–Si": 2.96, "La–Si": 3.15}, "neighbours": {"La": "6 Si (4 at 3.15 and 2 at 3.21 Å), 5 Hg (1 at 3.25 and 4 at 3.49 Å) and 4 La (2 at 4.01 and 2 at 4.03 Å)", "Hg": "1 Si at 2.96 Å, 5 La (1 at 3.25 and 4 at 3.49 Å) and 4 Hg at 3.26 Å", "Si": "2 Si at 2.39 Å (115° apart), 1 Hg at 2.96 Å and 6 La (4 at 3.15 and 2 at 3.21 Å)"}, "lowest_mixture_of_other_formulas": [{"formula": "LaHg3", "space_group": "P6_3/mmc", "share_of_atoms": 0.381, "formation_energy_eV_per_atom": -0.507, "structure_is_from": "the Materials Project"}, {"formula": "La3Si5", "space_group": "P-62c", "share_of_atoms": 0.381, "formation_energy_eV_per_atom": -0.753, "structure_is_by_analogy": true}, {"formula": "La2HgSi2", "space_group": "Cmmm", "share_of_atoms": 0.238, "formation_energy_eV_per_atom": -0.738, "structure_is_by_analogy": true}], "energy_above_that_mixture_meV_per_atom": 8}, "structure": {"cell": {"a": 4.318, "b": 17.162, "c": 4.027}, "sites": [["La", "4c", 0, 0.101, 0.25], ["Hg", "4c", 0, 0.2902, 0.25], ["Si", "4c", 0, 0.4627, 0.25]], "relaxed_in": "r²SCAN", "before_relaxation": {"source": "a calculated one from the Open Quantum Materials Database", "space_group": "Cmcm", "cell": {"a": 4.317, "b": 17.328, "c": 3.999}, "sites": [["La", "4c", 0, 0.0995, 0.25], ["Hg", "4c", 0, 0.2905, 0.25], ["Si", "4c", 0, 0.4617, 0.25]]}}, "notes_on_the_results": {"notes": ["The formation energy is relative to double hcp La, solid Hg and diamond Si.", "The crystal lies 18 meV per atom above another structure of this formula, one built by analogy with a form of LaHgGe, in space group C2/m. That structure has a formation energy of −0.666 eV per atom and 24.5 Å³ per atom, and is listed with 6 atoms in its primitive cell. On its own mesh of k-points, that structure's gap is zero in r²SCAN.", "The relaxed crystal is itself among the listed phases, one from OQMD.", "No lower state came from starting with parallel spins."]}, "run_times": {"relaxation_and_ground_state": ["The learned potential PET-MAD, first guess at the structure, which DFT may not use (6 atoms): 13 s on 4 vCPUs (AMD EPYC).", "Our DFT code, r²SCAN single point, 5 runs (6 atoms): from 11 s to 27 s (both of those: 192 k-points, spin-polarised, light settings) on 4 vCPUs (Intel Xeon), summing to 85 s.", "Our DFT code, r²SCAN relaxation (6 atoms, 270 k-points, 5 steps): 25 s on 4 vCPUs (Intel Xeon).", "Our DFT code, r²SCAN relaxation (6 atoms, 576 k-points, 7 steps): 15 s on 16 vCPUs (Intel Xeon).", "Our DFT code, r²SCAN single point with band energies (6 atoms, 270 k-points, bands at 254 k-points): 10 s on 16 vCPUs (Intel Xeon).", "Our DFT code, r²SCAN single point with density of states (6 atoms, 189 k-points, 1,512-point k-mesh for the density of states): 26 s on 4 vCPUs (Intel Xeon).", "Our DFT code, r²SCAN+SOC single point with density of states (6 atoms, 189 k-points, 1,512-point k-mesh for the density of states): 23 s on 16 vCPUs (Intel Xeon).", "Together these used 23 vCPU-minutes."]}}